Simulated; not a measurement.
{"formula": "K3ScBr6", "space_group": "P2_1/c", "property": "relaxed structure and formation energy", "method": {"name": "r²SCAN+rVV10", "program": "dft"}, "notes": ["A learned potential took the relaxation's first steps, and DFT finished it. No distortion of lower symmetry was looked for, except any that an order of spins or orbitals brings, so the crystal may be unstable against one.", "The hull is built from a list of measured and predicted phases of these elements, in the same method. Most of those were relaxed by a learned potential and then loosely by DFT, which in a few left the potential's cell as it was.", "In our tests the cohesive energies of 22 transition metals missed by 0.4 eV per atom on average, and a compound carries its elements' errors in proportion.", "A label such as K1 counts that element's sites, in the structure's order.", "The formation energy is relative to bcc K, hcp Sc (ferromagnetic in r²SCAN+rVV10, unlike the real metal; the moments lower that metal by about 40 meV per Sc atom) and solid Br₂.", "The gap of a halide in r²SCAN+rVV10 is typically 25 to 35% too narrow, by our tests."], "values": {"formation_energy_eV_per_atom": -1.988, "energy_above_hull_meV_per_atom": 12, "cohesive_energy_eV_per_atom": 3.58, "band_gap_eV": 3.79, "gap_is_direct": false, "least_direct_gap_eV": 3.84, "density_g_per_cm3": 3.23, "volume_Å3_per_atom": 32.94, "magnetic_order": "none", "dimensions_of_bonding": 3, "is_polar": false, "nearest_neighbours_Å": {"Sc–Br": 2.65, "K–Br": 3.15}, "neighbours": {"K1": "6 Br (2 at 3.15, 2 at 3.18 and 2 at 3.19 Å) [KBr₆ octahedron, angles 87 to 93°]", "K2": "8 Br at 3.24 to 3.85 Å [1 more Br at 4.50 Å]", "Sc": "6 Br (4 at 2.65 and 2 at 2.67 Å) [ScBr₆ octahedron]", "Br1": "1 Sc at 2.65 Å and 4 K at 3.18 to 3.82 Å", "Br2": "1 Sc at 2.67 Å and 4 K at 3.19 to 3.85 Å", "Br3": "1 Sc at 2.65 Å and 3 K (1 at 3.15, 1 at 3.24 and 1 at 3.25 Å)"}, "lowest_mixture_of_other_formulas": [{"formula": "KBr", "space_group": "Fm-3m", "share_of_atoms": 0.6, "formation_energy_eV_per_atom": -1.979, "structure_is_from": "the Materials Project"}, {"formula": "ScBr3", "space_group": "R-3", "share_of_atoms": 0.4, "formation_energy_eV_per_atom": -1.954, "structure_is_by_analogy": true}], "energy_above_that_mixture_meV_per_atom": -19}, "structure": {"cell": {"a": 7.411, "b": 8.155, "c": 13.096, "beta": 123.66}, "sites": [["K", "2a", 0, 0, 0], ["K", "4e", 0.2146, 0.0919, 0.752], ["Sc", "2d", 0.5, 0, 0.5], ["Br", "4e", 0.148, 0.1647, 0.4444], ["Br", "4e", 0.2812, 0.718, 0.4348], ["Br", "4e", 0.399, 0.0407, 0.2735]], "relaxed_in": "r²SCAN+rVV10", "before_relaxation": {"source": "a calculated one from the Open Quantum Materials Database", "space_group": "P2_1/c", "cell": {"a": 7.762, "b": 8.24, "c": 13.501, "beta": 124.48}, "sites": [["K", "2a", 0, 0, 0], ["K", "4e", 0.2148, 0.079, 0.7459], ["Sc", "2d", 0.5, 0, 0.5], ["Br", "4e", 0.1668, 0.1749, 0.4443], ["Br", "4e", 0.2675, 0.7283, 0.4292], ["Br", "4e", 0.4027, 0.0458, 0.2779]]}}, "notes_on_the_results": {"notes": ["The crystal lies 12 meV per atom above another structure of this formula, one built by analogy with a form of K₃ScCl₆, in space group P2_1/c too but with its atoms arranged differently. That structure has a formation energy of −2.000 eV per atom and 32.4 Å³ per atom, and is listed with 40 atoms in its primitive cell. On its own mesh of k-points, that structure's gap is 3.6 eV in r²SCAN+rVV10.", "No moments survive from a start with parallel spins.", "The band gap is indirect, from the zone-boundary point k = (0.5, 0, 0) to Γ. The least direct gap lies at the zone-boundary point k = (0.5, 0, 0). Here k is in the reciprocal axes of the conventional cell."], "on_the_method": {"known_error": "On compounds with a large volume per atom in our tests, it missed measured formation enthalpies by 0.06 eV per atom and volumes by 1.7% on average. Its competing phases and elements may have used any of our builds. Put on one zero, their energies agreed within 0.13 meV per atom in nine of ten, but about one magnetic run in fifty ended in another state."}}, "run_times": {"relaxation_and_ground_state": ["The learned potential PET-MAD, first guess at the structure, which DFT may not use (20 atoms): 13 s on 4 vCPUs (AMD EPYC).", "r²SCAN+rVV10 single point, 2 runs (20 atoms): 9 s (18 k-points, spin-polarised) and 10 s (60 k-points) on 16 vCPUs (AMD EPYC).", "r²SCAN+rVV10 relaxation (20 atoms, 18 k-points, 5 steps): 12 s on 16 vCPUs (Intel Xeon).", "r²SCAN+rVV10 single point with band energies, 3 runs (20 atoms, 18 k-points): from 7 s (bands at 15 k-points) to 30 s (bands at 69 k-points) on 16 vCPUs, summing to 49 s.", "Together these used 22 vCPU-minutes."]}}